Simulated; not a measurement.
{"formula": "C9H6F3N", "space_group": "P2_1/c", "property": "relaxed structure and formation energy", "method": {"name": "r²SCAN+rVV10", "program": "dft", "known_error": "On molecular and organic crystals with hydrogen in our tests, none with a Hubbard U, it put 14 formation energies 0.1 eV per atom below their measured enthalpies, and made volumes 5% too small, on average. Its competing phases and elements may have used any of our builds. Put on one zero, their energies agreed within 0.13 meV per atom in nine of ten, but about one magnetic run in fifty ended in another state."}, "notes": ["The hull is built from a list of measured and predicted phases of these elements, in the same method. Most of those were relaxed by a learned potential and then loosely by DFT, which in a few left the potential's cell as it was.", "The formation energy leaves out zero-point energy, which matters with so much hydrogen.", "The cohesive energy is relative to free atoms, and not to free molecules.", "An organic compound can lie far above the hull and still keep, since its bonds change only over high barriers.", "The groups are judged by their atoms' distances, and leave out bonds to metals.", "A label such as C1 counts that element's sites, in the structure's order.", "The formation energy is relative to graphite, H₂ molecules, N₂ molecules and F₂ molecules.", "Our list of phases has no other structure of this formula, so none was compared.", "In a crystal of molecules, the gap in r²SCAN+rVV10 was typically 35 to 45% narrower than by G₀W₀ in our tests."], "values": {"formation_energy_eV_per_atom": -0.359, "energy_above_hull_meV_per_atom": 321, "cohesive_energy_eV_per_atom": 5.14, "band_gap_eV": 4.56, "gap_is_direct": false, "least_direct_gap_eV": 4.58, "density_g_per_cm3": 1.64, "volume_Å3_per_atom": 9.84, "magnetic_order": "none", "covalent_groups_of_non_metals_per_formula_unit": {"C9H6F3N": 1}, "dimensions_of_bonding": 0, "is_polar": false, "nearest_neighbours_Å": {"C–H": 1.08, "C–N": 1.15, "C–F": 1.35, "C–C": 1.39}, "neighbours": {"C1": "1 N at 1.15 Å and 1 C at 1.45 Å (N–C–C 180°)", "C2": "2 H at 1.09 and 1.10 Å (106° apart) and 2 C at 1.45 and 1.51 Å (C–C–C 115°)", "C3, C5, C6 and C8": "1 H at 1.08 Å and 2 C at 1.39 to 1.40 Å (C–C–C 119 to 121°)", "C4 and C7": "3 C at 1.39 to 1.51 Å", "C9": "3 F (2 at 1.35 and 1 at 1.36 Å) and 1 C at 1.49 Å", "H1, H2, H3, H4, H5 and H6": "1 C at 1.08 to 1.10 Å", "N": "1 C at 1.15 Å", "F1, F2 and F3": "1 C at 1.35 to 1.36 Å"}, "lowest_mixture_of_other_formulas": [{"formula": "C", "share_of_atoms": 0.474}, {"formula": "NH4(HF)3F", "space_group": "R3c", "share_of_atoms": 0.316, "formation_energy_eV_per_atom": -1.365, "structure_is_from": "the Materials Project"}, {"formula": "NH4HF2", "space_group": "Pmna", "share_of_atoms": 0.21, "formation_energy_eV_per_atom": -1.183, "structure_is_from": "the Materials Project"}], "energy_above_that_mixture_meV_per_atom": 321}, "structure": {"cell": {"a": 11.512, "b": 5.53, "c": 16.153, "beta": 133.32}, "sites": [["C", "4e", 0.0643, 0.1864, 0.3758], ["C", "4e", 0.1446, 0.0818, 0.9181], ["C", "4e", 0.1779, 0.1445, 0.09], ["C", "4e", 0.2089, 0.0121, 0.0337], ["C", "4e", 0.2339, 0.0647, 0.1936], ["C", "4e", 0.2982, 0.7004, 0.5828], ["C", "4e", 0.3196, 0.65, 0.7404], ["C", "4e", 0.3531, 0.7176, 0.1855], ["C", "4e", 0.3815, 0.7339, 0.8524], ["H", "4e", 0.0608, 0.5574, 0.356], ["H", "4e", 0.1082, 0.1904, 0.5531], ["H", "4e", 0.2082, 0.1698, 0.236], ["H", "4e", 0.2407, 0.0845, 0.9193], ["H", "4e", 0.3234, 0.6967, 0.0396], ["H", "4e", 0.4206, 0.551, 0.2225], ["N", "4e", 0.0005, 0.0016, 0.342], ["F", "4e", 0.2889, 0.6615, 0.8705], ["F", "4e", 0.3941, 0.5233, 0.3637], ["F", "4e", 0.4699, 0.1465, 0.5593]], "relaxed_in": "r²SCAN+rVV10", "before_relaxation": {"source": "a measured one from the Crystallography Open Database", "space_group": "P2_1/c", "cell": {"a": 11.909, "b": 5.517, "c": 16.366, "beta": 131.82}, "sites": [["C", "4e", 0.0659, 0.184, 0.3768], ["C", "4e", 0.1487, 0.0867, 0.9195], ["C", "4e", 0.1734, 0.1452, 0.0857], ["C", "4e", 0.2078, 0.0166, 0.032], ["C", "4e", 0.227, 0.0677, 0.1871], ["C", "4e", 0.2979, 0.6889, 0.5813], ["C", "4e", 0.3148, 0.6388, 0.7345], ["C", "4e", 0.3511, 0.7319, 0.182], ["C", "4e", 0.376, 0.7201, 0.8448], ["H", "4e", 0.0817, 0.544, 0.3672], ["H", "4e", 0.113, 0.213, 0.553], ["H", "4e", 0.2034, 0.1564, 0.2237], ["H", "4e", 0.2349, 0.0975, 0.9232], ["H", "4e", 0.3234, 0.7241, 0.0455], ["H", "4e", 0.4118, 0.5904, 0.2149], ["N", "4e", 0.0021, 0.0044, 0.3435], ["F", "4e", 0.2955, 0.6387, 0.8693], ["F", "4e", 0.382, 0.5379, 0.3552], ["F", "4e", 0.4818, 0.1421, 0.5742]]}}, "measured": ["Measured at 123 K: a = 11.909 Å, b = 5.517 Å, c = 16.366 Å and β = 131.82° (Boitsov et al., Acta Crystallographica C, 2002; COD 2012576). The relaxed volume is 6.6% smaller. In the measured cell, the relaxed fractional coordinates put every atom but H within 0.19 Å of its measured place, and every H within 0.24 Å. A measured place of H is often rough, above all where it was found with X-rays, which hardly see H and put it too near the atom that it is bonded to."], "notes_on_the_results": {"notes": ["DFT reaches this structure both by itself and after a learned potential has taken the relaxation's first steps. No distortion of lower symmetry was looked for, except any that an order of spins or orbitals brings, so the crystal may be unstable against one.", "Its volume ends 7% smaller than in the measured structure from which it began. The calculation leaves out thermal and zero-point expansion.", "The strongest bonds, judged by their lengths, form separate C₉H₆NF₃ groups, and the shortest contact between those is H–F at 2.41 Å. Between atoms other than H it is F–F at 2.80 Å.", "No moments survive from a start with parallel spins.", "The band gap is indirect, from a point near k = (0.5, 0.44, 0) to the zone-boundary point k = (0.5, 0, 0). The least direct gap lies at a point near k = (0.08, 0.47, −0.14). Here k is in the reciprocal axes of the conventional cell."]}, "run_times": {"relaxation_and_ground_state": ["The learned potential PET-MAD, first guess at the structure, which DFT may not use (76 atoms): 49 s on 4 vCPUs (AMD EPYC).", "r²SCAN+rVV10 single point, 2 runs (76 atoms, 12 k-points, spin-polarised): 24 to 32 s each on 16 vCPUs (Intel Xeon).", "r²SCAN+rVV10 relaxation, 5 runs (76 atoms): from 13 s (8 k-points, 3 steps) to 87 s (12 k-points, 15 steps) on 16 vCPUs (Intel Xeon), summing to 3.1 min.", "r²SCAN+rVV10 single point with band energies, 6 runs (76 atoms, 12 k-points): from 23 s (bands at 63 k-points) to 71 s (bands at 47 k-points) on 16 vCPUs, summing to 4.0 min.", "Together these used 2.2 vCPU-hours."]}}